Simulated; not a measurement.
{"formula": "LaBr2Cl", "space_group": "P2_1/m", "property": "refractive index and optical absorption", "method": {"name": "r²SCAN+rVV10 by independent particles, moved to HSE06's gap, without excitons, local fields, phonons or spin–orbit coupling", "program": "dft", "known_error": "In our tests on 54 crystals with direct gaps over 1.2 eV, it missed the refractive index measured below the gap by 3% on average, while Abbe numbers were about a quarter too high, and absorption near the edge was often only half the measured."}, "notes": ["r²SCAN+rVV10 misplaces the f levels of La, so the transitions from or to them are unreliable.", "The onsets rest on HSE06's gap, which is too narrow in such halides, and leave out excitons, which lower a real edge and so take back part of that error. In our tests on five, that gap lay from 1.5 eV under the measured edge of absorption to 0.3 above it.", "The remaining notes are on the crystal's structure and ground state.", "The gap of a halide in r²SCAN+rVV10 is typically 25 to 35% too narrow, by our tests."], "caution": "Some of these results are doubtful; see the notes after them.", "values": {"refractive_index_at_long_wavelengths": 1.98, "electronic_permittivity": 3.93, "refractive_index_at_589_nm": 2.03, "refractive_index_at_589_nm_by_polarisation": {"at 30° from a": 2.0, "at 56° from c": 2.03, "along b": 2.06}, "birefringence_at_long_wavelengths": 0.057, "birefringence_at_589_nm": 0.063, "abbe_number": 30, "onset_of_direct_absorption_at_1_per_μm_eV": 4.93, "onset_above_band_gap_eV": 0.11, "onset_of_direct_absorption_at_10_per_μm_eV": 5.07, "direct_absorption_at_589_nm_per_μm": 0, "efficiency_of_an_ideal_solar_cell_0.5_μm_thick_by_direct_absorption_percent": 0.0}, "structure": {"cell": {"a": 7.571, "b": 4.458, "c": 7.746, "beta": 116.61}, "sites": [["La", "2e", 0.1643, 0.25, 0.3326], ["Br", "2e", 0.1259, 0.25, 0.9106], ["Br", "2e", 0.5724, 0.25, 0.7071], ["Cl", "2e", 0.8167, 0.25, 0.4116]], "relaxed_in": "r²SCAN+rVV10", "starting_structure": "a calculated one from the Open Quantum Materials Database"}, "ground_state": {"method": "r²SCAN+rVV10", "program": "dft", "energy_above_hull_meV_per_atom": 0, "magnetic_order": "none"}, "notes_on_the_results": {"notes": ["Every transition is moved up by 1.08 eV, which makes the least direct gap 4.83 eV, as in HSE06. That is also its band gap, to within 0.02 eV.", "The transition across r²SCAN+rVV10's least direct gap, at Γ, is forbidden or nearly so: its Kane energy 2|p|²/m is under 0.01 eV. The first transition at that point whose mean Kane energy is 1 eV or more lies 1.86 eV higher.", "The polarisations' onsets lie close together: their spread, from where one reaches 1 per μm to where all do, is 0.07 eV.", "Up to 12 eV, the mean ε₂, smoothed by 0.1 eV, has peaks of 2.0 at 5.3 eV and 8.0 at 8.0 eV.", "Spin–orbit coupling, which is left out, narrows the least direct gap by 0.13 eV, and may move the onsets by as much."]}, "run_times": {"this_property": ["HSE06 single point with band energies (8 atoms, 30 k-points, bands at 7 k-points): 7 s on 16 vCPUs (AMD EPYC).", "r²SCAN+rVV10 single point with independent-particle optics (8 atoms, 80 k-points, 98 bands, k·p interpolation between the k-points): 29 s on 4 vCPUs (AMD EPYC).", "r²SCAN+rVV10 single point with independent-particle optics (8 atoms, 80 k-points, 1 k-point for the optics, 45 empty bands): 17 s on 4 vCPUs (AMD EPYC).", "Together these used 4.9 vCPU-minutes."]}}